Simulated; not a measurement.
{"fragment": "CH3CHCH2", "formula": "C3H6", "face": "ScSi(010)", "about": "Part of a network of reactions for the thermal atomic layer deposition of ScSi on itself. The slab was cut from the crystal at rev-vdW-DF2's lattice (a = 3.975, b = 9.870, c = 3.658 Å), and is 7.6 Å thick, with its lowest 50% of atoms held and Sc and Si outermost. In rev-vdW-DF2 it had the lowest surface energy of 26 endings of 9 low-index faces that aren't polar, each in its smallest cell, at chemical potentials midway between those of the film's equilibria with its two neighbouring solids. In rev-vdW-DF2's tests of this slab with Cl, CO and an adatom, a finer k-mesh than the energies' moved an energy of adsorption by up to 0.01 eV (0.6%), a wider cell (where the site was the same) by 0.007 eV (0.3%), and more held layers by 0.02 eV (1.1%), where the percentages are of those energies' mean size. Its low work function can bring the program's warning of density in the vacuum, but 7.5 Å more vacuum moved the energies of HN(CH₃)₂, CH₃ and Br by at most 0.001 eV (0.1% of their binding).", "method": "Plane-wave PAW DFT. rev-vdW-DF2 made the structures and vibrations, from starts that learned potentials proposed, and r²SCAN+rVV10, optB88-vdW and RPBE are single points on those structures. optB88-vdW is close kin to rev-vdW-DF2, so their agreement shows little, and RPBE has no dispersion, so it binds large fragments too weakly. A star marks what is adsorbed. Each fragment is alone in its cell on a clean face, where a film that grows is crowded and rough. Energies are electronic, with no zero-point energy unless they say so. The slab is Sc32Si32, with its lowest 32 atoms held, in a cell of 1.16 nm² by 25 Å, with a dipole correction. Its k-mesh is 2×2 shifted for structures and 3×3 for energies, which are extrapolated from a Gaussian smearing of 0.2 eV. Each energy had a search for lower electronic states. rev-vdW-DF2's also tested for a magnet, and the other methods have spin only where it found one. Free molecules and solids were relaxed in rev-vdW-DF2 too, in cells and meshes of their own, and each method has one cutoff for them and the slab. Atoms count as bonded within 1.22 times the sum of their covalent radii plus 0.1 Å, and hollows of different stacking aren't told apart. Wavenumbers are with the slab held still, so by the reduced mass the stretch of a bond to one of its atoms is too low, by up to about half where that atom is much the lighter.", "search": "The learned potential PET-MAD relaxed 112 starts, which were made by docking it at random sites. It then tried 64 changes to the lowest. Another learned potential relaxed 144 more starts. DFT relaxed 5 of the proposed structures.", "known_errors": ["Against 9 binding energies of H, O and small molecules on Ru, Rh and Ir, derived from measurements, the mean absolute error was 0.33 eV (29% of the mean size) in rev-vdW-DF2, 0.49 (43%) in r²SCAN+rVV10, 0.33 (29%) in optB88-vdW and 0.29 (25%) in RPBE. In rev-vdW-DF2, all of them were too strong. RPBE's error is mostly that of NH₃ and two alkanes, which it binds too weakly or not at all. In rev-vdW-DF2, 7 differences between them of over 0.2 eV (0.61 on average) were 25% off, and 100% had the right sign. So rev-vdW-DF2 missed our pass mark (0.2 eV and 25%, with differences under 50% off and 85% right in sign). Trends between faces are barely tested. No measured case had a halogen, a precursor or a large ligand, or was on Mo or a compound.", "A random 75 early fragments were searched again, about three times as hard and from another seed. In rev-vdW-DF2 that found a state over 0.1 eV lower (3% of a mean formation energy) in 6 of them, by at most 0.8 eV. The larger ones among them had had about 50 to 65 starts on PET-MAD, where later ones have 112."], "adsorption_energy_eV": {"reaction": "CH3CHCH2(g) → CH3CHCH2*", "rev-vdW-DF2": -0.81, "r²SCAN+rVV10": -0.9, "optB88-vdW": -0.87, "RPBE": -0.03, "range": "0.87 eV, 133% of their mean size (0.09 eV without RPBE)", "signs": "too near zero to tell"}, "formation_energy_eV": {"reaction": "3 CH4(g) → CH3CHCH2* + 3 H2(g)", "rev-vdW-DF2": 2.02, "r²SCAN+rVV10": 2.27, "optB88-vdW": 1.93, "RPBE": 3.01, "range": "1.08 eV, 47% of their mean size (0.34 eV without RPBE)", "signs": "agree"}, "desorption": {"about": "Whole, by detailed balance with an ideal gas, assuming that every collision sticks with no barrier, on 15 sites a nm². It may react sooner. The adsorbate's atoms vibrate harmonically on a rigid slab, with imaginary modes and those under 50 cm⁻¹ raised to that, which understates the entropy of what is loosely bound.", "°C": [200, 300, 400], "rev-vdW-DF2_zero_point_change_on_adsorbing_eV": -0.05, "free_energy_of_adsorption_at_10_Pa_eV": {"rev-vdW-DF2": [0.42, 0.68, 0.94], "r²SCAN+rVV10": [0.33, 0.59, 0.85], "optB88-vdW": [0.36, 0.62, 0.88]}, "log10_rate_constant_per_s": {"rev-vdW-DF2": [8.6, 10.0, 11.1], "r²SCAN+rVV10": [7.6, 9.2, 10.4], "optB88-vdW": [7.9, 9.5, 10.6], "range": [1.0, 0.8, 0.7]}, "unbound_at_this_structure_or_too_weakly_bound_for_a_rate_in": ["RPBE"]}, "in_rev-vdW-DF2": {"bonded": "C to 1 Sc (×2); C to 2 Sc; H to 1 Sc", "bonds_to_the_slab_Å": {"C1–Sc(s)": [2.25], "C4–Sc(s)": [2.31, 2.53], "H5–Sc(s)": [2.26], "C6–Sc(s)": [2.75]}, "own_bonds_Å": {"C1–H2": 1.1, "C1–H3": 1.1, "C1–C4": 1.47, "C4–H5": 1.13, "C4–C6": 1.52, "C6–H7": 1.12, "C6–H8": 1.1, "C6–H9": 1.1}, "bader_charge_e": -0.97, "bader_charges_e": {"C1": -0.37, "H2": -0.01, "H3": -0.03, "C4": -0.37, "H5": -0.08, "C6": -0.02, "H7": -0.08, "H8": -0.01, "H9": 0.0}, "work_function_eV": {"clean": 2.93, "with_it": 3.27}, "d_band_centre_of_the_bonded_atoms_when_clean_eV": 1.38, "largest_move_of_a_slab_atom_Å": 0.36, "wavenumbers_cm-1": "91 110 163 207 254 301 365 403 421 682 852 866 934 1024 1098 1150 1258 1358 1376 1386 1460 2612 2732 2909 2933 2961 3031", "poses_and_their_eV_above_it_on_the_structures_mesh": [["C to 1 Sc (×2); C to 2 Sc; H to 1 Sc", 0.0], ["C to 2 Sc; C to 1 Sc", 0.02], ["C to 1 Sc (×3)", 0.09], ["C to 1 Sc (×2)", 0.09]], "structure_Å": "C1 0.00 0.00 2.48; H2 0.65 -0.16 3.35; H3 -0.53 0.97 2.54; C4 -0.81 -1.13 2.02; H5 -1.93 -0.94 2.05; C6 -0.50 -2.48 2.66; H7 -0.94 -3.36 2.12; H8 0.58 -2.65 2.68; H9 -0.90 -2.55 3.69; Sc(s) 0.49 0.16 0.28; Sc(s) -1.73 -2.23 0.20"}, "run_times": ["a search for a fragment's poses with the learned potential PET-MAD (73 atoms): 530 s on 16 vCPUs (Intel Xeon).", "relaxations with a learned potential, and not DFT (73 atoms): 20 s on one shared H100.", "rev-vdW-DF2 relaxation of a slab, 6 runs (64 to 73 atoms): 66 to 1,094 s each on 16 vCPUs (AMD EPYC, Intel Xeon).", "rev-vdW-DF2 single point on a slab, with a search for lower electronic states, 4 runs (64 to 73 atoms): 26 to 242 s each on 16 vCPUs (AMD EPYC, Intel Xeon).", "r²SCAN+rVV10 single point on a slab, with a search for lower electronic states, 2 runs (64 to 73 atoms): 94 to 99 s each on 16 vCPUs (AMD EPYC).", "optB88-vdW single point on a slab, with a search for lower electronic states, 2 runs (64 to 73 atoms): 34 to 75 s each on 16 vCPUs (AMD EPYC).", "RPBE single point on a slab, with a search for lower electronic states, 2 runs (64 to 73 atoms): 33 to 48 s each on 16 vCPUs (AMD EPYC, Intel Xeon).", "rev-vdW-DF2 force constants of an adsorbate by finite differences in the DFT code, 2 runs (73 atoms): 395 to 480 s each on 16 vCPUs (AMD EPYC, Intel Xeon)."]}